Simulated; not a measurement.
{"formula": "La2MgGa4Al3", "space_group": "P-4m2", "property": "Bader charges", "method": {"name": "r²SCAN, with Bader's analysis of the density", "program": "our DFT code", "known_error": "In our tests on over 100 crystals, our DFT code's and VASP's mean charges of an element differed by 0.01 e in the median, and by about 0.3 e at most, in perchlorates, where our DFT code's match a calculation with all the electrons."}, "notes": ["Sites are numbered by element in the order of the structure's list, and are given only where an element's atoms differ by 0.05 e or more.", "A Bader charge is not an oxidation state: in a salt it's usually smaller, and in an alloy it also counts how the atoms share the space.", "Our own script averages the atoms' charges, and gives any maximum of the density on a bond between two like atoms of a non-metal or metalloid to those atoms.", "Electrons between the atoms, as in an electride, count as an atom's unless the density has a maximum there."], "values": {"mean_charges_e": {"La": 1.41, "Mg": 1.49, "Ga": -1.79, "Al": 0.95}, "charges_of_unlike_sites_e": {"Ga1": -1.36, "Ga2": -1.35, "Ga3": -2.21, "Al1": 0.7, "Al2": 1.07}, "mean_basin_volumes_Å3": {"La": 24.0, "Mg": 6.8, "Ga": 28.8, "Al": 13.5}}, "structure": {"cell": {"a": 4.438, "c": 10.693}, "sites": [["La", "2g", 0, 0.5, 0.2622], ["Mg", "1a", 0, 0, 0], ["Ga", "1c", 0.5, 0.5, 0.5], ["Ga", "1d", 0, 0, 0.5], ["Ga", "2g", 0, 0.5, 0.859], ["Al", "1b", 0.5, 0.5, 0], ["Al", "2g", 0, 0.5, 0.6261]], "relaxed_in": "r²SCAN", "starting_structure": "a calculated one from the Alexandria database"}, "ground_state": {"method": "r²SCAN", "program": "our DFT code", "energy_above_hull_meV_per_atom": 25, "magnetic_order": "none"}, "run_times": {"this_property": ["Our DFT code, r²SCAN single point with Bader charges (10 atoms, 432 k-points): 37 s on 4 vCPUs (AMD EPYC)."]}}